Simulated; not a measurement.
{"material": "Sn(100) on B-ended ScB₂(0001) (aluminium diboride structure)", "family": "metal films on borides", "design": {"metal": "Sn(100)", "substrate": "ScB2(0001):B"}, "interface": "Sn(100) on B-ended ScB₂(0001) (aluminium diboride structure)", "metal_structure": "β-tin", "model": "A clean film on a clean face, at 0 K. It is strained to a common cell with at least six of its atoms to a layer, and never to a smaller one or a multiple of that, even where the two lattices match, so it usually meets the face at many different sites. The work of adhesion is the work to part them, or twice the metal's surface energy if that is less. The contact angle follows from it by the Young–Dupré equation.", "method": "r²SCAN+rVV10 with PAW at 450 eV, in the DFT code. The learned potential PET-MAD searched for the face's reconstruction and the film's placing, and DFT relaxed the lowest that it found, with the ceramic's lower half held and the film's outer layers rigid. There is no dipole correction. Each material's crystal and surface energy, and an insulator's band edges, were calculated once beforehand, and aren't among this design's timed runs.", "check_against_measurements": {"summary": "The work of adhesion was compared with published wetting, mostly read at second hand (Samsonov 1973, Passerone 2006 and 2007, and others). Nearly all is of liquid drops, whose works were divided by 0.78, the median ratio of the liquids' measured tensions to the calculated surface energies. On 18 pairs, changes were 1.21 J/m² off, against 1.36 for predicting none. All 18 were calculated to wet fully, though 13 were measured at over 90°, perhaps on oxidised faces. Each value is then twice the metal's surface energy, whatever the substrate. With one disputed pair, Cu on TiB₂, the method is no better than predicting no change. The height is unchecked. Those pairs are all on TiB₂, ZrB₂ and HfB₂, so the other borides are unchecked, as are films of Sb, Bi and compounds.", "properties": {"work of adhesion": {"bar": "missed, with an error in a change of 1.21 J/m² where at most 0.45 was allowed, and 55% of signs right where 80% were needed", "least_change_taken_as_resolved": "1.3 J/m²"}}}, "warnings": ["This face's ending names its highest atoms, or an ionic crystal's highest cation, which needn't make up its whole outer plane."], "work_of_adhesion_J_per_m2": 1.19, "work_to_part_J_per_m2": 2.39, "work_to_part_before_sides_relax_J_per_m2": 2.65, "work_to_part_by_PET_MAD_J_per_m2": 1.9, "given_back_as_sides_relax_J_per_m2": {"film": 0.18, "ceramic": 0.07}, "contact_angle_degrees": 0, "metal_surface_energy_J_per_m2": 0.59, "ceramic_surface_energy_mean_of_both_faces_J_per_m2": 3.67, "first_layer_above_highest_ceramic_atom_angstrom": 2.2, "first_layer_to_nearest_ceramic_atom": {"Sn–B": {"least_angstrom": 2.35, "mean_angstrom": 2.4, "film_atoms": 12, "film_atoms_near_the_least": 12, "near_means_within_angstrom": 0.35}, "Sn–Sc": {"least_angstrom": 3.56, "mean_angstrom": 4.1, "film_atoms": 12, "film_atoms_near_the_least": 2, "near_means_within_angstrom": 0.35}}, "in_the_top_angstrom_of_a_cell_of_the_bare_face": "2 B", "area_angstrom2": 111.0, "film_principal_strains": [0.0357, -0.0354], "angle_as_laid_between_film_shortest_in_plane_bond_and_face_shortest_repeat_degrees": 2.2, "k_mesh": [3, 3, 1], "crystals": ["ScB₂ is indexed in P6/mmm, with a = 3.139 Å, c = 3.518 Å, as DFT relaxed it. It started from the Crystallography Open Database's entry 1510831, which PET-MAD relaxed first."], "structure_relaxed_by_PET_MAD": {"cell_angstrom": [[-10.988, 2.719, 0.0], [-7.849, -8.156, 0.0], [0.0, 0.0, 31.158]], "elements": ["B", "B", "B", "B", "B", "B", "B", "B", "B", "B", "B", "B", "B", "B", "B", "B", "B", "B", "B", "B", "B", "B", "B", "B", "B", "B", "Sc", "Sc", "Sc", "Sc", "Sc", "Sc", "Sc", "Sc", "Sc", "Sc", "Sc", "Sc", "Sc", "B", "B", "B", "B", "B", "B", "B", "B", "B", "B", "B", "B", "B", "B", "B", "B", "B", "B", "B", "B", "B", "B", "B", "B", "B", "B", "Sc", "Sc", "Sc", "Sc", "Sc", "Sc", "Sc", "Sc", "Sc", "Sc", "Sc", "Sc", "Sc", "B", "B", "B", "B", "B", "B", "B", "B", "B", "B", "B", "B", "B", "B", "B", "B", "B", "B", "B", "B", "B", "B", "B", "B", "B", "B", "Sc", "Sc", "Sc", "Sc", "Sc", "Sc", "Sc", "Sc", "Sc", "Sc", "Sc", "Sc", "Sc", "Sn", "Sn", "Sn", "Sn", "Sn", "Sn", "Sn", "Sn", "Sn", "Sn", "Sn", "Sn", "Sn", "Sn", "Sn", "Sn", "Sn", "Sn", "Sn", "Sn", "Sn", "Sn", "Sn", "Sn", "Sn", "Sn", "Sn", "Sn", "Sn", "Sn", "Sn", "Sn", "Sn", "Sn", "Sn", "Sn", "Sn", "Sn", "Sn", "Sn", "Sn", "Sn", "Sn", "Sn", "Sn", "Sn", "Sn", "Sn"], "positions_angstrom": [[-7.872, 0.889, 14.298], [-14.116, -4.534, 14.251], [-12.555, -1.811, 14.317], [-4.71, 0.895, 14.27], [-10.984, -4.533, 14.306], [-9.417, -1.81, 14.298], [-9.429, -7.242, 14.297], [-7.842, -4.519, 14.275], [-6.279, -1.819, 14.259], [-17.254, -4.526, 14.232], [-4.705, -4.54, 14.263], [-3.149, -1.801, 14.265], [-11.006, 0.913, 14.239], [-14.124, -6.357, 14.302], [-12.552, -3.635, 14.265], [-10.995, -0.893, 14.266], [-10.991, -6.332, 14.272], [-9.421, -3.618, 14.27], [-7.859, -0.918, 14.266], [-7.83, -6.327, 14.306], [-6.281, -3.623, 14.305], [-4.716, -0.903, 14.298], [-15.685, -3.63, 14.246], [-14.135, -0.906, 14.311], [-1.585, -0.904, 14.238], [-9.435, 1.807, 14.23], [-15.699, -5.454, 12.529], [-14.116, -2.727, 12.564], [-12.571, 0.009, 12.559], [-12.558, -5.45, 12.568], [-10.994, -2.712, 12.574], [-9.436, 0.005, 12.546], [-9.401, -5.429, 12.568], [-7.852, -2.72, 12.567], [-6.298, -0.008, 12.564], [-6.264, -5.439, 12.552], [-4.706, -2.723, 12.569], [-3.142, 0.013, 12.565], [-7.848, -8.136, 12.531], [-7.849, 0.9, 10.761], [-14.123, -4.535, 10.764], [-12.556, -1.816, 10.77], [-4.709, 0.903, 10.769], [-10.985, -4.533, 10.774], [-9.42, -1.816, 10.771], [-9.419, -7.248, 10.764], [-7.847, -4.532, 10.767], [-6.278, -1.816, 10.768], [-17.264, -4.532, 10.755], [-4.705, -4.535, 10.766], [-3.14, -1.812, 10.767], [-10.991, 0.905, 10.76], [-14.126, -6.349, 10.764], [-12.556, -3.629, 10.769], [-10.992, -0.908, 10.767], [-10.987, -6.344, 10.769], [-9.419, -3.626, 10.77], [-7.85, -0.91, 10.767], [-7.847, -6.341, 10.762], [-6.277, -3.626, 10.772], [-4.711, -0.909, 10.774], [-15.693, -3.627, 10.762], [-14.128, -0.908, 10.771], [-1.572, -0.906, 10.763], [-9.421, 1.81, 10.754], [-15.697, -5.438, 9.002], [-14.127, -2.719, 9.002], [-12.558, 0.0, 9.002], [-12.558, -5.438, 9.002], [-10.988, -2.719, 9.002], [-9.418, 0.0, 9.002], [-9.418, -5.438, 9.002], [-7.849, -2.719, 9.002], [-6.279, 0.0, 9.002], [-6.279, -5.438, 9.002], [-4.709, -2.719, 9.002], [-3.139, 0.0, 9.002], [0.0, 0.0, 9.002], [-7.848, 0.907, 7.219], [-14.127, -4.531, 7.219], [-12.557, -1.812, 7.219], [-4.709, 0.907, 7.219], [-10.988, -4.531, 7.219], [-9.418, -1.812, 7.219], [-9.418, -7.25, 7.219], [-7.848, -4.531, 7.219], [-6.278, -1.812, 7.219], [-17.266, -4.531, 7.219], [-4.709, -4.531, 7.219], [-3.139, -1.812, 7.219], [-10.988, 0.907, 7.219], [-14.128, -6.344, 7.218], [-12.558, -3.625, 7.218], [-10.989, -0.907, 7.218], [-10.989, -6.344, 7.218], [-9.419, -3.625, 7.218], [-7.849, -0.907, 7.218], [-7.849, -6.344, 7.218], [-6.279, -3.625, 7.218], [-4.71, -0.907, 7.218], [-15.698, -3.625, 7.218], [-14.128, -0.907, 7.218], [-1.57, -0.907, 7.218], [-9.419, 1.812, 7.218], [-15.697, -5.438, 5.5], [-14.127, -2.719, 5.5], [-12.558, -0.0, 5.5], [-12.558, -5.438, 5.5], [-10.988, -2.719, 5.5], [-9.418, -0.0, 5.5], [-9.418, -5.438, 5.5], [-7.849, -2.719, 5.5], [-6.279, -0.0, 5.5], [-6.279, -5.438, 5.5], [-4.709, -2.719, 5.5], [-3.139, -0.0, 5.5], [-10.988, 2.718, 5.5], [-9.617, -3.42, 16.627], [-15.095, -1.875, 16.562], [-15.63, -5.348, 16.093], [-10.437, -6.353, 16.601], [-16.536, -8.584, 16.478], [-21.948, -7.086, 16.607], [-12.672, -3.809, 16.605], [-18.114, -2.355, 16.516], [-18.944, -5.55, 16.099], [-13.173, -7.304, 16.588], [-19.561, -9.022, 16.558], [-14.024, -10.226, 16.614], [-11.904, -1.2, 19.814], [-6.421, -2.544, 19.8], [-18.208, -3.041, 19.787], [-12.714, -4.358, 19.786], [-18.976, -6.176, 19.794], [-13.474, -7.528, 19.813], [-9.424, -2.968, 19.801], [-14.939, -1.608, 19.812], [-15.724, -4.791, 19.784], [-10.227, -6.137, 19.815], [-16.48, -7.923, 19.782], [-21.988, -6.599, 19.792], [-9.597, -3.608, 22.724], [-15.091, -2.249, 22.724], [-15.876, -5.421, 22.724], [-10.382, -6.78, 22.724], [-16.661, -8.592, 22.724], [-22.155, -7.233, 22.724], [-12.541, -3.721, 22.724], [-18.035, -2.362, 22.724], [-18.82, -5.534, 22.724], [-13.326, -6.893, 22.724], [-19.604, -8.706, 22.724], [-14.11, -10.065, 22.724], [-11.952, -1.342, 25.658], [-6.458, -2.702, 25.658], [-18.231, -3.155, 25.658], [-12.737, -4.514, 25.658], [-19.016, -6.327, 25.658], [-13.522, -7.686, 25.658], [-9.401, -2.815, 25.658], [-14.895, -1.456, 25.658], [-15.68, -4.628, 25.658], [-10.186, -5.987, 25.658], [-16.465, -7.8, 25.658], [-21.959, -6.44, 25.658]]}, "structure_relaxed_by_DFT": {"cell_angstrom": [[-10.988, 2.719, 0.0], [-7.849, -8.156, 0.0], [0.0, 0.0, 31.158]], "elements": ["B", "B", "B", "B", "B", "B", "B", "B", "B", "B", "B", "B", "B", "B", "B", "B", "B", "B", "B", "B", "B", "B", "B", "B", "B", "B", "Sc", "Sc", "Sc", "Sc", "Sc", "Sc", "Sc", "Sc", "Sc", "Sc", "Sc", "Sc", "Sc", "B", "B", "B", "B", "B", "B", "B", "B", "B", "B", "B", "B", "B", "B", "B", "B", "B", "B", "B", "B", "B", "B", "B", "B", "B", "B", "Sc", "Sc", "Sc", "Sc", "Sc", "Sc", "Sc", "Sc", "Sc", "Sc", "Sc", "Sc", "Sc", "B", "B", "B", "B", "B", "B", "B", "B", "B", "B", "B", "B", "B", "B", "B", "B", "B", "B", "B", "B", "B", "B", "B", "B", "B", "B", "Sc", "Sc", "Sc", "Sc", "Sc", "Sc", "Sc", "Sc", "Sc", "Sc", "Sc", "Sc", "Sc", "Sn", "Sn", "Sn", "Sn", "Sn", "Sn", "Sn", "Sn", "Sn", "Sn", "Sn", "Sn", "Sn", "Sn", "Sn", "Sn", "Sn", "Sn", "Sn", "Sn", "Sn", "Sn", "Sn", "Sn", "Sn", "Sn", "Sn", "Sn", "Sn", "Sn", "Sn", "Sn", "Sn", "Sn", "Sn", "Sn", "Sn", "Sn", "Sn", "Sn", "Sn", "Sn", "Sn", "Sn", "Sn", "Sn", "Sn", "Sn"], "positions_angstrom": [[-7.87, 0.896, 14.225], [-14.126, -4.54, 14.18], [-12.56, -1.807, 14.218], [-4.717, 0.893, 14.2], [-10.988, -4.533, 14.218], [-9.422, -1.81, 14.217], [-9.418, -7.247, 14.223], [-7.836, -4.524, 14.201], [-6.275, -1.823, 14.195], [-17.255, -4.53, 14.182], [-4.699, -4.534, 14.199], [-3.15, -1.803, 14.198], [-11.006, 0.917, 14.177], [-14.133, -6.35, 14.224], [-12.551, -3.636, 14.199], [-11.001, -0.902, 14.204], [-10.986, -6.332, 14.203], [-9.426, -3.617, 14.202], [-7.864, -0.916, 14.194], [-7.831, -6.336, 14.232], [-6.278, -3.628, 14.218], [-4.714, -0.905, 14.216], [-15.684, -3.636, 14.178], [-14.128, -0.91, 14.219], [-1.575, -0.898, 14.176], [-9.434, 1.811, 14.182], [-15.704, -5.455, 12.488], [-14.119, -2.733, 12.535], [-12.567, 0.016, 12.531], [-12.562, -5.455, 12.542], [-10.995, -2.714, 12.54], [-9.438, 0.007, 12.519], [-9.399, -5.431, 12.546], [-7.852, -2.72, 12.544], [-6.302, -0.008, 12.542], [-6.262, -5.445, 12.522], [-4.705, -2.724, 12.537], [-3.139, 0.016, 12.543], [-7.844, -8.139, 12.49], [-7.851, 0.902, 10.749], [-14.125, -4.534, 10.751], [-12.557, -1.813, 10.754], [-4.71, 0.905, 10.754], [-10.988, -4.531, 10.76], [-9.421, -1.814, 10.757], [-9.42, -7.245, 10.752], [-7.849, -4.53, 10.753], [-6.281, -1.814, 10.754], [-17.266, -4.53, 10.746], [-4.706, -4.533, 10.752], [-3.142, -1.81, 10.752], [-10.992, 0.906, 10.746], [-14.127, -6.349, 10.751], [-12.557, -3.628, 10.752], [-10.992, -0.905, 10.752], [-10.988, -6.343, 10.755], [-9.418, -3.624, 10.755], [-7.85, -0.908, 10.752], [-7.848, -6.339, 10.75], [-6.278, -3.624, 10.757], [-4.711, -0.907, 10.759], [-15.694, -3.625, 10.746], [-14.129, -0.906, 10.755], [-1.573, -0.904, 10.751], [-9.42, 1.811, 10.746], [-15.697, -5.438, 9.002], [-14.127, -2.719, 9.002], [-12.558, 0.0, 9.002], [-12.558, -5.438, 9.002], [-10.988, -2.719, 9.002], [-9.418, 0.0, 9.002], [-9.418, -5.438, 9.002], [-7.849, -2.719, 9.002], [-6.279, 0.0, 9.002], [-6.279, -5.438, 9.002], [-4.709, -2.719, 9.002], [-3.139, 0.0, 9.002], [0.0, 0.0, 9.002], [-7.848, 0.907, 7.219], [-14.127, -4.531, 7.219], [-12.557, -1.812, 7.219], [-4.709, 0.907, 7.219], [-10.988, -4.531, 7.219], [-9.418, -1.812, 7.219], [-9.418, -7.25, 7.219], [-7.848, -4.531, 7.219], [-6.278, -1.812, 7.219], [-17.266, -4.531, 7.219], [-4.709, -4.531, 7.219], [-3.139, -1.812, 7.219], [-10.988, 0.907, 7.219], [-14.128, -6.344, 7.218], [-12.558, -3.625, 7.218], [-10.989, -0.907, 7.218], [-10.989, -6.344, 7.218], [-9.419, -3.625, 7.218], [-7.849, -0.907, 7.218], [-7.849, -6.344, 7.218], [-6.279, -3.625, 7.218], [-4.71, -0.907, 7.218], [-15.698, -3.625, 7.218], [-14.128, -0.907, 7.218], [-1.57, -0.907, 7.218], [-9.419, 1.812, 7.218], [-15.697, -5.438, 5.5], [-14.127, -2.719, 5.5], [-12.558, -0.0, 5.5], [-12.558, -5.438, 5.5], [-10.988, -2.719, 5.5], [-9.418, -0.0, 5.5], [-9.418, -5.438, 5.5], [-7.849, -2.719, 5.5], [-6.279, -0.0, 5.5], [-6.279, -5.438, 5.5], [-4.709, -2.719, 5.5], [-3.139, -0.0, 5.5], [-10.988, 2.718, 5.5], [-9.583, -3.367, 16.562], [-15.089, -1.877, 16.506], [-15.63, -5.27, 16.043], [-10.422, -6.325, 16.534], [-16.479, -8.484, 16.4], [-21.953, -7.084, 16.543], [-12.635, -3.83, 16.544], [-18.134, -2.428, 16.434], [-18.947, -5.626, 16.053], [-13.172, -7.287, 16.523], [-19.548, -9.047, 16.505], [-14.012, -10.247, 16.55], [-11.872, -1.17, 19.592], [-6.387, -2.515, 19.592], [-18.196, -3.008, 19.57], [-12.703, -4.33, 19.586], [-18.907, -6.116, 19.566], [-13.441, -7.494, 19.611], [-9.393, -2.969, 19.594], [-14.928, -1.616, 19.593], [-15.722, -4.822, 19.564], [-10.222, -6.154, 19.614], [-16.457, -7.951, 19.562], [-21.922, -6.587, 19.588], [-9.574, -3.602, 22.569], [-15.068, -2.242, 22.569], [-15.853, -5.414, 22.569], [-10.359, -6.774, 22.569], [-16.638, -8.586, 22.569], [-22.132, -7.227, 22.569], [-12.518, -3.715, 22.569], [-18.012, -2.355, 22.569], [-18.797, -5.527, 22.569], [-13.303, -6.887, 22.569], [-19.581, -8.699, 22.569], [-14.088, -10.059, 22.569], [-11.929, -1.336, 25.502], [-6.435, -2.695, 25.502], [-18.208, -3.148, 25.502], [-12.714, -4.508, 25.502], [-18.993, -6.32, 25.502], [-13.499, -7.68, 25.502], [-9.378, -2.808, 25.502], [-14.872, -1.449, 25.502], [-15.657, -4.621, 25.502], [-10.163, -5.98, 25.502], [-16.442, -7.793, 25.502], [-21.936, -6.434, 25.502]]}, "work_of_adhesion_is_capped": "The calculated work to part is larger than the metal's own work of cohesion, so the work of adhesion is the latter. The work to part is the interface's, and a margin of under about 0.1 J/m² doesn't settle which would break first.", "run_times": ["search of a film's placings with PET-MAD (165 atoms): 118 s on 16 vCPUs (AMD EPYC).", "r²SCAN+rVV10 relaxation of a slab, 5 runs (48 to 165 atoms): 82 to 1,134 s each on 16 vCPUs (AMD EPYC)."]}